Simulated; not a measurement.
{"formula": "La2ZnIn2", "space_group": "C2/m", "property": "plasma frequency and Fermi velocity", "method": {"name": "r²SCAN", "program": "The DFT code and BoltzTraP2 26.3.1", "known_error": "In our tests on 28 metals, its plasma frequencies missed the measured ones by 13% in the median and were mostly too high, most of all in the magnets Fe and FeSn, at 1.7 and 2.6 times the measured."}, "notes": ["BoltzTraP2 interpolated the bands from 614 irreducible k-points. The sums over the Fermi surface are at 300 K, without spin–orbit coupling. The plasma frequency is Drude's, unscreened. All electrons are taken to have one mean free path λ, which isn't calculated. Correlations that make electrons heavier are left out.", "These are the figures of the magnetic order that is given, and can change much with that order."], "caution": "The crystal's structure or ground state is in some doubt; see the notes after the results.", "structure": {"cell": {"a": 11.498, "b": 4.836, "c": 11.52, "beta": 117.84}, "sites": [["La", "4i", 0.0226, 0, 0.3377], ["La", "4i", 0.1801, 0, 0.0928], ["Zn", "4i", 0.2732, 0, 0.6525], ["In", "4i", 0.3539, 0, 0.434], ["In", "4i", 0.4876, 0, 0.1254]], "relaxed_in": "r²SCAN", "starting_structure": "a calculated one from the Alexandria database"}, "values": {"plasma_frequency_eV": 2.14, "rms_fermi_velocity_1e5_m_per_s": 3.19, "resistivity_times_mean_free_path_1e-16_ohm_m2": 37.6, "lowest_plasma_frequency_eV": 1.94, "highest_plasma_frequency_eV": 2.29, "resistivity_times_mean_free_path_along_best_axis_1e-16_ohm_m2": 34.5, "resistivity_times_mean_free_path_along_worst_axis_1e-16_ohm_m2": 42.4, "spin_polarisation_of_current_percent": 7}, "ground_state": {"method": "r²SCAN", "program": "dft", "energy_above_hull_meV_per_atom": 26, "magnetic_order": "ferromagnetic", "kind_of_order_is_decided_in_this_method": false}, "notes_on_the_results": {"notes": ["The plasma frequency is 2.29 eV at 13° from the normal to the ab plane, 2.18 along b and 1.94 at 13° from a, with a root mean square of 2.14.", "The resistivity times λ is 34.5 × 10⁻¹⁶ Ω m² along b, 36.8 at 8° from c and 42.4 at 8° from the normal to the bc plane, with a harmonic mean of 37.6.", "The mean plasma frequency is 1.56 eV for the majority spin and 1.46 eV for the minority spin, which add in squares. In these sums the two spins have 0.32 and 0.16 states per eV and atom, with root-mean-square velocities of 2.86 and 3.76 × 10⁵ m/s. With one relaxation time, the current's spin polarisation is 7%, in favour of the majority spin.", "The remaining notes are on the crystal's structure and ground state.", "The magnetic order is undecided, since a rougher run with opposed spins, which are slight within the atomic spheres, ended near or below parallel spins and wasn't followed up. DFT often gives a metal weak moments that the real one lacks, so this one's may not be real."]}, "run_times": {"this_property": ["r²SCAN single point with band energies, 5 runs (10 atoms, 300 k-points, spin-polarised): from 33 s (bands at 82 k-points) to 88 s (bands at 320 k-points) on 16 vCPUs (AMD EPYC), summing to 5.1 min.", "BoltzTraP2, band interpolation and Boltzmann transport, 3 runs (10 atoms, 14 bands): from 5 s (82 irreducible k-points) to 6 s (242 irreducible k-points) on 4 vCPUs (AMD EPYC), summing to 16 s.", "Together these used 83 vCPU-minutes."]}}